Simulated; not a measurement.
{"formula": "Eu2(C2O4)(HPO3)2·4H2O", "space_group": "P-1", "property": "magnetic ordering temperature, exchange couplings and magnons", "method": {"name": "r²SCAN+U (U = 5.4 eV on Eu) linear response, with a classical Monte Carlo", "program": "The DFT code and UppASD 6.0.2", "known_error": "Our tests had too few crystals with such spins to give its error."}, "notes": ["These values belong to the calculated collinear order, which may well not be the real one, and another order would have others.", "The spins are turned slightly, with all the electrons free to relax, and the energy is mapped on E = −Σ J e·e over pairs of unit vectors, so a positive J favours parallel spins.", "The response is on a k-mesh of 72 points, with 312 empty bands and a smearing of 0.05 eV.", "The Curie–Weiss temperature is much rougher than an ordering temperature, and can have the wrong sign where couplings compete.", "With the same couplings, quantum spins S would have mean-field and Curie–Weiss temperatures (S + 1)/S times as large as these classical ones.", "The model leaves out the spins' dipolar energy, which matters where they order at a few kelvin.", "With a U the couplings and magnons may still be too strong. Classical spins order too low, which can hide that in the temperature.", "The remaining notes are on the crystal's structure and ground state.", "r²SCAN puts Eu's filled 4f levels too high, which narrows the gap of a compound of divalent Eu or closes it, and its volume can be 5% too small. It also binds trivalent Eu too weakly, by about 0.6 eV for each Eu atom beyond its usual error, in our test against measurement.", "Beside the open 4f shell of trivalent Ce, Eu or Yb, the gap in r²SCAN usually opens at the 4f levels, and was 4 to 8 times too narrow in our tests on five oxides.", "r²SCAN can choose the wrong magnetic order, or give one to a crystal that really has none."], "caution": "Some of these results are doubtful; see the notes after them.", "structure": {"cell": {"a": 6.562, "b": 6.962, "c": 7.596, "alpha": 110.26, "beta": 94.99, "gamma": 90.3}, "sites": [["Eu", "2i", 0.129, 0.2217, 0.4356], ["H", "2i", 0.1775, 0.5174, 0.8258], ["H", "2i", 0.2855, 0.3292, 0.8654], ["H", "2i", 0.3849, 0.7084, 0.2947], ["H", "2i", 0.5552, 0.1604, 0.9413], ["H", "2i", 0.5356, 0.7606, 0.8668], ["C", "2i", 0.0712, 0.9127, -0.0005], ["P", "2i", 0.328, 0.742, 0.4755], ["O", "2i", 0.0686, 0.7642, 0.8472], ["O", "2i", 0.1791, 0.932, 0.149], ["O", "2i", 0.1787, 0.5673, 0.4641], ["O", "2i", 0.1999, 0.936, 0.5339], ["O", "2i", 0.2053, 0.3722, 0.7708], ["O", "2i", 0.4349, 0.2215, 1.0008], ["O", "2i", 0.4775, 0.2385, 0.3951]], "relaxed_in": "r²SCAN", "starting_structure": "a measured one from the Crystallography Open Database"}, "values": {"curie_temperature_K": null}, "ground_state": {"method": "r²SCAN", "program": "dft", "energy_above_hull_meV_per_atom": 108, "magnetic_order": "ferromagnetic", "kind_of_order_is_decided_in_this_method": false}, "notes_on_the_results": {"notes": ["None of the figures below is given as a value, since its Eu has the moment of the trivalent ion, whose real orbital moment cancels its spin, so that the real crystal may lack the model's spins on Eu.", "In this calculation it is an insulator. Its spins are Eu 6.00 μB, with what they induce around them.", "The chief couplings in meV, each with the first atom's number of such neighbours: Eu–Eu +0.03 (1 at 3.96 Å), +0.17 (1 at 4.07 Å), −0.02 (1 at 5.97 Å), −0.06 (1 at 6.33 Å), +0.01 (2 at 6.56 Å), −0.02 (2 at 6.96 Å).", "All of one atom's couplings add up to: Eu +0.10 meV. The model fades them out between 7 and 14 Å, and each sum is of the faded ones, though the chief couplings are given whole.", "Cooled in UppASD, the model ends in another collinear order, 0.08 meV per spin below this order. That gain is 61.8% of the cooled state's energy. In that state the Eu–Eu pairs at 6.33 Å that are parallel in this order have a mean cosine of −1.00, and the Eu–Eu pairs at 6.96 Å that are parallel in this order have a mean cosine of −1.00.", "In a classical Monte Carlo (UppASD) the cooled state orders at 0.42 K, against 1.0 K in mean field. That state isn't the collinear order that was calculated. Couplings from small turns may not hold so far from the calculated order, so they suggest only that turning some spins would lower it. The Curie–Weiss temperature is +0.39 K for these classical spins.", "In our tests this response put near neighbours' couplings up to about 4 meV too far in favour of the order that it started from. With couplings as weak as these, that can decide whether the order is stable, and raise its temperature and its magnons' energies and speeds.", "The remaining notes are on the crystal's structure and ground state.", "Its Eu has a moment of about 6 μB, which marks it as trivalent, or nearly so. The real trivalent ion has no moment in its ground state, since its orbital moment, which is left out here, cancels its spin. r²SCAN also puts its one empty majority-spin 4f level at or just above the Fermi level, which closes any real gap or makes it far too narrow.", "The magnetic order is undecided, since the lowest states are too close to rank with confidence.", "The gap depends on the order: in r²SCAN and on the same k-points, another state, with opposed spins and no net moment, has a gap that is 0.07 eV wider."]}, "run_times": {"this_property": ["r²SCAN+U single point (30 atoms, 48 k-points, spin-polarised, light settings): 12 s on 16 vCPUs (AMD EPYC).", "r²SCAN+U single point with exchange couplings (30 atoms, 72 k-points, spin-polarised): 9.0 min on 16 vCPUs (AMD EPYC).", "UppASD, classical Heisenberg Monte Carlo temperature scan with the model's ground state (2 spins and 66 couplings per cell, supercells of some thousands of spins): 28 s on 16 vCPUs (AMD EPYC).", "Together these used 2.6 vCPU-hours."]}}